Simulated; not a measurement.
{"formula": "PbIF", "space_group": "P4/nmm", "property": "electric field gradients and quadrupole couplings", "method": {"name": "r²SCAN+rVV10", "program": "dft", "known_error": "In our tests on 74 crystals, 83 quadrupole couplings of various elements lay typically 10% from the measured ones, and within 25% four times in five, though small ones can be far off."}, "notes": ["The gradients are for atoms at rest. Vzz is the tensor's principal value of largest size. A coupling is the size of eQVzz/h, for the isotope's tabulated quadrupole moment Q (Stone, IAEA, INDC(NDS)-0833, 2021).", "Spin–orbit coupling is left out, which can move the gradients at and beside Pb and I. In our tests it moved some heavy elements' by next to nothing, and Bi's in Bi₂Se₃ by over half.", "We haven't compared a gradient at Pb with measurement, so the known error doesn't cover it.", "The remaining notes are on the crystal's structure and ground state.", "Without spin–orbit coupling, the gap in r²SCAN+rVV10 of a halide of Tl or Pb is typically about 10% too narrow.", "With spin–orbit coupling a gap in r²SCAN+rVV10 is usually too narrow, so it needn't be nearer the real one than the gap without."], "structure": {"origin_choice": 2, "cell": {"a": 4.21, "c": 8.906}, "sites": [["Pb", "2c", 0.25, 0.25, 0.1607], ["I", "2c", 0.25, 0.25, 0.6654], ["F", "2a", 0.75, 0.25, 0]], "relaxed_in": "r²SCAN+rVV10", "starting_structure": "a measured one from the Crystallography Open Database"}, "values": {"sites": {"Pb": {"Vzz_1e21_V_per_m2": 10.5, "asymmetry": 0.0}, "I": {"Vzz_1e21_V_per_m2": -8.99, "asymmetry": 0.0, "Vzz_axis": "along c", "isotope": "127I", "quadrupole_coupling_size_MHz": 150, "highest_NQR_line_MHz": 44.9}, "F": {"Vzz_1e21_V_per_m2": -0.47, "asymmetry": 0.0}}}, "ground_state": {"method": "r²SCAN+rVV10", "program": "dft", "energy_above_hull_meV_per_atom": 0, "magnetic_order": "none"}, "notes_on_the_results": {"notes": ["By Löwdin's projections, I's p orbital along the axis of Vzz holds 1.83 electrons, and the two across it 1.74 each on average. These counts move charge from anions to cations, so they compare only between sites with like neighbours, and to about 0.03 electron. In our tests an imbalance of under 0.2 electron followed the gradient poorly."]}, "run_times": {"this_property": ["r²SCAN+rVV10 single point with electric field gradients (6 atoms, 294 k-points): 8 s on 4 vCPUs (AMD EPYC).", "r²SCAN+rVV10 single point (6 atoms, 294 k-points): 9 s on 4 vCPUs (AMD EPYC).", "Together these used 68 vCPU-seconds."]}}